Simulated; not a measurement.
{"formula": "Rb2S5", "space_group": "P2_12_12_1", "property": "electric field gradients and quadrupole couplings", "method": {"name": "r²SCAN+rVV10", "program": "dft", "known_error": "In our tests on 74 crystals, 83 quadrupole couplings of various elements lay typically 10% from the measured ones, and within 25% four times in five, though small ones can be far off."}, "notes": ["The gradients are for atoms at rest. Vzz is the tensor's principal value of largest size. A coupling is the size of eQVzz/h, for the isotope's tabulated quadrupole moment Q (Stone, IAEA, INDC(NDS)-0833, 2021). A site's number counts its element's sites in the structure's order.", "The remaining notes are on the crystal's structure and ground state.", "The gap in r²SCAN+rVV10 is typically 20 to 30% too narrow, by our tests."], "caution": "Some of these results are doubtful; see the notes after them.", "values": {"sites": {"Rb1": {"Vzz_1e21_V_per_m2": 2.59, "asymmetry": 0.83, "Vzz_axis": "towards a neighbouring S", "isotope": "87Rb", "quadrupole_coupling_size_MHz": 8.37, "highest_NQR_line_MHz": 4.64}, "Rb2": {"Vzz_1e21_V_per_m2": 2.49, "asymmetry": 0.5, "Vzz_axis": "at 34° to its shortest bond (to S)", "isotope": "87Rb", "quadrupole_coupling_size_MHz": 8.02, "highest_NQR_line_MHz": 4.18}, "S1": {"Vzz_1e21_V_per_m2": 28.7, "asymmetry": 0.21, "isotope": "33S", "quadrupole_coupling_size_MHz": 48.1, "highest_NQR_line_MHz": 24.2}, "S2": {"Vzz_1e21_V_per_m2": -25.8, "asymmetry": 0.56, "isotope": "33S", "quadrupole_coupling_size_MHz": 43.2, "highest_NQR_line_MHz": 22.7}, "S3": {"Vzz_1e21_V_per_m2": -24.6, "asymmetry": 0.65, "isotope": "33S", "quadrupole_coupling_size_MHz": 41.3, "highest_NQR_line_MHz": 22.1}, "S4": {"Vzz_1e21_V_per_m2": 28.0, "asymmetry": 0.2, "isotope": "33S", "quadrupole_coupling_size_MHz": 46.9, "highest_NQR_line_MHz": 23.6}, "S5": {"Vzz_1e21_V_per_m2": -24.3, "asymmetry": 0.67, "isotope": "33S", "quadrupole_coupling_size_MHz": 40.7, "highest_NQR_line_MHz": 21.8}}}, "structure": {"cell": {"a": 6.55, "b": 6.832, "c": 17.377}, "sites": [["Rb", "4a", 0.0782, 0.2528, 0.1609], ["Rb", "4a", 0.1113, 0.419, 0.5151], ["S", "4a", 0.0499, 0.7564, 0.1574], ["S", "4a", 0.0584, 0.6123, 0.8043], ["S", "4a", 0.071, 0.3705, 0.8771], ["S", "4a", 0.0883, 0.9211, 0.5233], ["S", "4a", 0.2499, 0.8287, 0.8487]], "relaxed_in": "r²SCAN+rVV10", "starting_structure": "a calculated one from the Materials Project"}, "ground_state": {"method": "r²SCAN+rVV10", "program": "dft", "energy_above_hull_meV_per_atom": 0, "magnetic_order": "none"}, "notes_on_the_results": {"notes": ["Where the asymmetry is near 1, Vzz's sign and axis say little.", "The remaining notes are on the crystal's structure and ground state.", "The crystal's relaxation moved far from the starting structure.", "Learned potentials relaxed some other structures of this formula and put them higher, and DFT didn't calculate them, so one may still be lower."]}, "run_times": {"this_property": ["r²SCAN+rVV10 single point with electric field gradients (28 atoms, 60 k-points): 30 s on 16 vCPUs (Intel Xeon)."]}}